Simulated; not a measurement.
{"formula": "CeRhAs", "space_group": "Pnma", "property": "the elastic constants, and the bulk, shear and Young's moduli", "method": {"name": "small strains, starting from the crystal as relaxed in optB88-vdW", "program": "VASP 6.6.1", "run_in": "optB88-vdW", "as_run": ["VASP strained the relaxed crystal, in optB88-vdW."], "by_quantity": ["bulk modulus: optB88-vdW, Hill's mean"], "in_general": "The cell is strained slightly along each independent direction, its atoms are relaxed, and the elastic constants are read from the stresses, in the ground state's own method and magnetic order. The moduli are Hill's means for a dense polycrystal at 0 K. They say how a perfect crystal gives at first, and nothing of when it yields or breaks. Our DFT code, VASP or ABINIT gives the forces and stresses, and our own scripts fit the constants to them. Outside our DFT code they also relax the atoms, and they correct VASP's stress for its cutoff."}, "notes": ["VASP strained the relaxed crystal, in optB88-vdW."], "caution": "Some of these results are doubtful; see the notes after them.", "structure": {"cell": {"a": 7.593, "b": 4.409, "c": 7.288}, "sites": [["Ce", "4c", -0.0086, 0.25, 0.2301], ["Rh", "4c", 0.2517, 0.25, 0.5668], ["As", "4c", 0.2812, 0.25, 0.9095]], "relaxed_in": "optB88-vdW", "starting_structure": "a measured one from the Crystallography Open Database"}, "values": {"bulk_modulus_in_GPa": 106, "shear_modulus_in_GPa": 30, "Young's_modulus_in_GPa": 83}, "notes_on_the_results": {"notes": ["Elastic constants in GPa (atoms relaxed under strains of about 2%, x along a and y in the plane of a and b): C₁₁ = 109, C₁₂ = 61.0, C₁₃ = 79.5, C₂₂ = 171, C₂₃ = 148, C₃₃ = 200, C₄₄ = 25.8, C₅₅ = 35.6, C₆₆ = 36.4.", "A polycrystal, by Hill's mean: bulk modulus 106 GPa, shear modulus 30.3 GPa, Young's modulus 83.0 GPa, Poisson's ratio 0.37.", "A strain moves atoms by up to 0.07 Å, so a constant may depend on the strain's size."]}, "run_times": {"this_calculation": ["The learned potential PET-OMat, finite-difference Hessian to precondition DFT's relaxation, 7 runs (12 atoms): 9 to 12 s each on 4 vCPUs, summing to 75 s.", "VASP, optB88-vdW relaxation in a fixed cell for the elastic constants, 7 runs (12 atoms, 832 k-points): from 46 min (2 steps) to 3.4 h (6 steps) on 16 vCPUs, summing to 14 h.", "VASP, optB88-vdW single point for the elastic constants (12 atoms, 832 k-points): 20 min on 16 vCPUs (AMD EPYC).", "Together these used 232 vCPU-hours."]}}